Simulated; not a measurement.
{"material": "Pt₃Sn(111) on ZrO₂(101) (tetragonal zirconia structure)", "family": "metal films on oxides and halides", "design": {"metal": "Pt3Sn(111)", "substrate": "t-ZrO2(101)"}, "interface": "Pt₃Sn(111) on ZrO₂(101) (tetragonal zirconia structure)", "metal_structure": "L1₂", "model": "A clean film on a clean face, at 0 K. It is strained to a common cell with at least six of its atoms to a layer, and never to a smaller one or a multiple of that, even where the two lattices match, so it usually meets the face at many different sites. The work of adhesion is the work to part them, or twice the metal's surface energy if that is less. The contact angle follows from it by the Young–Dupré equation.", "method": "r²SCAN+rVV10 with PAW at 450 eV, in the DFT code. The learned potential PET-MAD searched for the face's reconstruction and the film's placing, and DFT relaxed the lowest that it found, with the ceramic's lower half held and the film's outer layers rigid. There is no dipole correction. Each material's crystal and surface energy, and an insulator's band edges, were calculated once beforehand, and aren't among this design's timed runs.", "check_against_measurements": {"summary": "The work of adhesion was compared with published wetting, mostly read at second hand (Harding 1970, Ogino 1973, Li 1992, Gladkikh 2015, and others). Nearly all is of liquid drops, whose works were divided by 0.78, the median ratio of the liquids' measured tensions to the calculated surface energies. On 46 pairs, changes were 0.73 J/m² off, against 0.84 for predicting none, but changes of substrate alone were no better than predicting none, and Fe, Co and Ni on silica came out about 1 J/m² too low. So the least change is supported only for a change of metal. A single contact angle, fitted to all pairs, does better, at 0.60. Pairs that reacted in the laboratory were left out, though some are allowed here, such as Ti on MgO. The angle was not scored, and the height and the barrier are unchecked. Three pairs that were found later, on Y₂O₃ and BaTiO₃, were missed by 0.4 to 0.6 J/m², and leave those figures nearly as they are. Only 16 of the listed crystals were compared, so the rest are unchecked, as are films of Sb, Bi and compounds.", "properties": {"work of adhesion": {"bar": "missed, with an error in a change of 0.73 J/m² where at most 0.45 was allowed, and 73% of signs right where 80% were needed", "least_change_taken_as_resolved": "0.8 J/m²"}}, "failed": {"a work of adhesion's change between two substrates": "an error in a change of 0.68 J/m², against a bar of 0.45 and 0.60 for predicting no change"}}, "warnings": ["To fit the cell, the film is strained by over 7% in one direction, far more than a thick film would hold. The work to part is that strained film's, while the metal's surface energy, which sets the contact angle and caps the work of adhesion, is the unstrained one.", "The film is perfectly ordered, and none of its elements is let gather at a face. Its contact angle is only formal."], "work_of_adhesion_J_per_m2": 0.91, "work_to_part_J_per_m2": 0.91, "work_to_part_before_sides_relax_J_per_m2": 1.49, "work_to_part_by_PET_MAD_J_per_m2": 0.43, "given_back_as_sides_relax_J_per_m2": {"film": 0.23, "ceramic": 0.35}, "contact_angle_degrees": 118, "metal_surface_energy_J_per_m2": 1.71, "ceramic_surface_energy_mean_of_both_faces_J_per_m2": 1.48, "first_layer_above_highest_ceramic_atom_angstrom": 2.16, "first_layer_to_nearest_ceramic_atom": {"Pt–O": {"least_angstrom": 2.08, "mean_angstrom": 2.87, "film_atoms": 15, "film_atoms_near_the_least": 4, "near_means_within_angstrom": 0.35}, "Pt–Zr": {"least_angstrom": 2.8, "mean_angstrom": 3.41, "film_atoms": 15, "film_atoms_near_the_least": 4, "near_means_within_angstrom": 0.35}, "Sn–O": {"least_angstrom": 2.12, "mean_angstrom": 2.64, "film_atoms": 5, "film_atoms_near_the_least": 3, "near_means_within_angstrom": 0.35}, "Sn–Zr": {"least_angstrom": 3.42, "mean_angstrom": 3.52, "film_atoms": 5, "film_atoms_near_the_least": 5, "near_means_within_angstrom": 0.35}}, "in_the_top_angstrom_of_a_cell_of_the_bare_face": "2 O and 2 Zr", "area_angstrom2": 136.3, "film_principal_strains": [0.058, -0.0747], "angle_as_laid_between_film_shortest_in_plane_bond_and_face_shortest_repeat_degrees": 12.4, "k_mesh": [3, 2, 1], "electron_barrier_with_HSE06_edges_eV": 2.19, "ceramic_HSE06_gap_on_its_mesh_eV": 5.71, "barrier_range_over_the_middle_atoms_eV": 0.95, "barrier_definition": "The bulk's HSE06 conduction edge, lined up on the electrostatic potential at the slab's middle atoms, less the slab's r²SCAN+rVV10 Fermi level. The range is the span of those atoms' line-ups. That span is between single sites of a thin, relaxed slab, and isn't the mean's error. In 173 test designs the innermost atoms alone moved the mean by at most about 0.25 eV.", "bulk_HSE06_and_r2SCAN_edges_seconds_on_16_CPUs": 43, "crystals": ["Pt₃Sn is indexed in Pm-3m, with a = 4.010 Å, as DFT relaxed it. It started from the Crystallography Open Database's entry 1523555, which PET-MAD relaxed first."], "structure_relaxed_by_PET_MAD": {"cell_angstrom": [[-6.321, 7.187, 0.0], [-12.642, -7.187, 0.0], [0.0, 0.0, 28.089]], "elements": ["O", "O", "O", "O", "O", "O", "O", "O", "O", "O", "O", "O", "Zr", "Zr", "Zr", "Zr", "Zr", "Zr", "Zr", "Zr", "Zr", "Zr", "Zr", "Zr", "O", "O", "O", "O", "O", "O", "O", "O", "O", "O", "O", "O", "O", "O", "O", "O", "O", "O", "O", "O", "O", "O", "O", "O", "Zr", "Zr", "Zr", "Zr", "Zr", "Zr", "Zr", "Zr", "Zr", "Zr", "Zr", "Zr", "O", "O", "O", "O", "O", "O", "O", "O", "O", "O", "O", "O", "O", "O", "O", "O", "O", "O", "O", "O", "O", "O", "O", "O", "Zr", "Zr", "Zr", "Zr", "Zr", "Zr", "Zr", "Zr", "Zr", "Zr", "Zr", "Zr", "O", "O", "O", "O", "O", "O", "O", "O", "O", "O", "O", "O", "Pt", "Pt", "Pt", "Pt", "Pt", "Pt", "Pt", "Pt", "Pt", "Pt", "Pt", "Pt", "Pt", "Pt", "Pt", "Sn", "Sn", "Sn", "Sn", "Sn", "Pt", "Pt", "Pt", "Pt", "Pt", "Pt", "Pt", "Pt", "Pt", "Pt", "Pt", "Pt", "Pt", "Pt", "Pt", "Sn", "Sn", "Sn", "Sn", "Sn", "Pt", "Pt", "Pt", "Pt", "Pt", "Pt", "Pt", "Pt", "Pt", "Pt", "Pt", "Pt", "Pt", "Pt", "Pt", "Sn", "Sn", "Sn", "Sn", "Sn", "Pt", "Pt", "Pt", "Pt", "Pt", "Pt", "Pt", "Pt", "Pt", "Pt", "Pt", "Pt", "Pt", "Pt", "Pt", "Sn", "Sn", "Sn", "Sn", "Sn"], "positions_angstrom": [[-7.342, -1.609, 5.5], [-13.663, -1.609, 5.5], [-13.663, -5.202, 5.5], [-7.342, 1.985, 5.5], [-13.663, 1.985, 5.5], [-7.342, 5.578, 5.5], [-10.836, -3.549, 5.751], [-4.515, 3.638, 5.751], [-4.515, 0.044, 5.751], [-10.836, 0.044, 5.751], [-17.158, 0.044, 5.751], [-10.836, 3.638, 5.751], [-11.81, -1.721, 6.36], [-5.489, 5.466, 6.36], [-5.489, 1.873, 6.36], [-11.81, 1.873, 6.36], [-11.81, -5.314, 6.36], [-5.489, -1.721, 6.36], [-8.568, -3.668, 6.455], [-14.889, -3.668, 6.455], [-2.247, -0.074, 6.455], [-8.568, -0.074, 6.455], [-14.889, -0.074, 6.455], [-8.568, 3.52, 6.455], [-9.403, -1.803, 7.049], [-15.724, -1.803, 7.049], [-3.082, 1.79, 7.049], [-9.403, 1.79, 7.049], [-15.724, 1.79, 7.049], [-9.403, 5.384, 7.049], [-6.687, -3.484, 7.276], [-13.008, -3.484, 7.276], [-0.366, 0.109, 7.276], [-6.687, 0.109, 7.276], [-13.008, 0.109, 7.276], [-6.687, 3.703, 7.276], [-11.578, -1.7, 8.438], [-5.256, 5.488, 8.438], [-5.256, 1.894, 8.438], [-11.578, 1.894, 8.438], [-11.578, -5.293, 8.438], [-5.256, -1.7, 8.438], [-8.82, -3.594, 8.737], [-15.141, -3.594, 8.737], [-2.499, -0.0, 8.737], [-8.82, 0.0, 8.737], [-15.141, -0.0, 8.737], [-8.82, 3.594, 8.737], [-9.674, -1.797, 9.327], [-15.995, -1.797, 9.327], [-3.353, 1.797, 9.327], [-9.674, 1.797, 9.327], [-9.674, -5.39, 9.327], [-3.353, -1.797, 9.327], [-6.514, -3.594, 9.327], [-12.835, -3.594, 9.327], [-0.192, -0.0, 9.327], [-6.514, 0.0, 9.327], [-12.835, -0.0, 9.327], [-6.514, 3.594, 9.327], [-7.344, -1.788, 10.028], [-13.672, -1.769, 10.042], [-13.725, -5.371, 9.763], [-7.374, 1.805, 9.944], [-13.709, 1.822, 9.758], [-7.381, 5.4, 9.982], [-10.938, -3.556, 10.21], [-4.613, 3.637, 10.248], [-4.616, 0.12, 10.21], [-10.935, 0.01, 10.233], [-17.323, 0.089, 10.251], [-10.989, 3.645, 10.261], [-9.478, -1.816, 11.478], [-15.846, -1.681, 11.369], [-3.099, 1.861, 11.516], [-9.502, 1.833, 11.386], [-9.417, -5.487, 11.417], [-3.212, -1.746, 11.372], [-6.865, -3.668, 11.894], [-13.165, -3.64, 11.708], [-0.637, 0.077, 11.72], [-6.759, 0.054, 11.721], [-13.129, 0.175, 11.729], [-6.791, 3.615, 11.65], [-7.564, -1.714, 12.383], [-13.934, -1.718, 12.203], [-13.94, -5.389, 12.584], [-7.625, 1.85, 12.315], [-14.05, 1.805, 12.621], [-7.658, 5.393, 12.22], [-10.927, -3.554, 12.232], [-4.454, 3.678, 12.303], [-4.448, 0.068, 12.252], [-10.745, -0.018, 12.256], [-17.07, 0.042, 12.296], [-10.826, 3.644, 12.297], [-11.782, -1.744, 12.742], [-5.413, 5.454, 12.801], [-5.34, 1.88, 12.858], [-11.472, 1.771, 13.076], [-11.704, -5.395, 12.835], [-5.378, -1.747, 12.757], [-9.223, -3.84, 13.32], [-15.188, -3.249, 13.255], [-2.697, -0.134, 13.31], [-8.831, 0.057, 13.165], [-15.224, -0.059, 13.313], [-8.912, 3.622, 13.12], [-22.391, -0.464, 15.317], [-23.691, 4.833, 15.701], [-31.171, -3.426, 15.73], [-26.236, -5.108, 15.631], [-27.617, 0.503, 15.257], [-23.894, -2.961, 15.611], [-25.44, 2.545, 15.005], [-20.237, 1.613, 15.436], [-34.158, -0.293, 15.483], [-29.114, -1.565, 15.784], [-27.552, 4.274, 15.057], [-22.876, 2.192, 15.749], [-17.622, 0.936, 15.703], [-31.526, -0.549, 15.622], [-26.487, -2.159, 15.352], [-24.942, -0.019, 15.642], [-19.561, -0.969, 15.554], [-21.1, 4.237, 15.351], [-28.606, -4.136, 15.367], [-29.978, 1.636, 15.289], [-24.569, 1.562, 17.97], [-19.305, 0.166, 18.009], [-33.168, -1.34, 17.9], [-28.055, -2.891, 17.978], [-22.966, -4.025, 18.068], [-26.288, -0.696, 17.988], [-21.131, -1.954, 17.629], [-22.471, 3.792, 17.99], [-30.031, -4.801, 18.007], [-31.231, 0.984, 17.952], [-23.63, -1.105, 17.818], [-25.042, 4.362, 18.047], [-19.958, 3.009, 18.005], [-27.556, -5.76, 17.984], [-28.606, 0.496, 17.82], [-26.891, 2.511, 17.166], [-21.846, 0.94, 17.874], [-16.763, -0.599, 17.816], [-30.584, -1.891, 17.976], [-25.516, -3.408, 17.782], [-25.246, -1.834, 20.274], [-26.51, 3.915, 20.274], [-21.453, 2.478, 20.274], [-29.038, -6.147, 20.274], [-30.303, -0.397, 20.274], [-23.349, 0.322, 20.274], [-18.293, -1.116, 20.274], [-32.199, -2.553, 20.274], [-27.142, -3.99, 20.274], [-28.406, 1.759, 20.274], [-25.878, 1.04, 20.274], [-20.821, -0.397, 20.274], [-22.085, 5.353, 20.274], [-29.671, -3.272, 20.274], [-24.614, -4.709, 20.274], [-22.717, -2.553, 20.274], [-23.982, 3.197, 20.274], [-18.925, 1.759, 20.274], [-32.831, 0.322, 20.274], [-27.774, -1.116, 20.274], [-22.296, -0.876, 22.589], [-23.56, 4.873, 22.589], [-31.146, -3.751, 22.589], [-26.089, -5.188, 22.589], [-27.353, 0.561, 22.589], [-24.192, -3.032, 22.589], [-25.456, 2.717, 22.589], [-20.4, 1.28, 22.589], [-34.306, -0.157, 22.589], [-29.249, -1.595, 22.589], [-27.985, 3.436, 22.589], [-22.928, 1.999, 22.589], [-17.871, 0.561, 22.589], [-31.778, -0.876, 22.589], [-26.721, -2.314, 22.589], [-24.824, -0.157, 22.589], [-19.768, -1.595, 22.589], [-21.032, 4.155, 22.589], [-28.617, -4.47, 22.589], [-29.881, 1.28, 22.589]]}, "structure_relaxed_by_DFT": {"cell_angstrom": [[-6.321, 7.187, 0.0], [-12.642, -7.187, 0.0], [0.0, 0.0, 28.089]], "elements": ["O", "O", "O", "O", "O", "O", "O", "O", "O", "O", "O", "O", "Zr", "Zr", "Zr", "Zr", "Zr", "Zr", "Zr", "Zr", "Zr", "Zr", "Zr", "Zr", "O", "O", "O", "O", "O", "O", "O", "O", "O", "O", "O", "O", "O", "O", "O", "O", "O", "O", "O", "O", "O", "O", "O", "O", "Zr", "Zr", "Zr", "Zr", "Zr", "Zr", "Zr", "Zr", "Zr", "Zr", "Zr", "Zr", "O", "O", "O", "O", "O", "O", "O", "O", "O", "O", "O", "O", "O", "O", "O", "O", "O", "O", "O", "O", "O", "O", "O", "O", "Zr", "Zr", "Zr", "Zr", "Zr", "Zr", "Zr", "Zr", "Zr", "Zr", "Zr", "Zr", "O", "O", "O", "O", "O", "O", "O", "O", "O", "O", "O", "O", "Pt", "Pt", "Pt", "Pt", "Pt", "Pt", "Pt", "Pt", "Pt", "Pt", "Pt", "Pt", "Pt", "Pt", "Pt", "Sn", "Sn", "Sn", "Sn", "Sn", "Pt", "Pt", "Pt", "Pt", "Pt", "Pt", "Pt", "Pt", "Pt", "Pt", "Pt", "Pt", "Pt", "Pt", "Pt", "Sn", "Sn", "Sn", "Sn", "Sn", "Pt", "Pt", "Pt", "Pt", "Pt", "Pt", "Pt", "Pt", "Pt", "Pt", "Pt", "Pt", "Pt", "Pt", "Pt", "Sn", "Sn", "Sn", "Sn", "Sn", "Pt", "Pt", "Pt", "Pt", "Pt", "Pt", "Pt", "Pt", "Pt", "Pt", "Pt", "Pt", "Pt", "Pt", "Pt", "Sn", "Sn", "Sn", "Sn", "Sn"], "positions_angstrom": [[-7.342, -1.609, 5.5], [-13.663, -1.609, 5.5], [-13.663, -5.202, 5.5], [-7.342, 1.985, 5.5], [-13.663, 1.985, 5.5], [-7.342, 5.578, 5.5], [-10.836, -3.549, 5.751], [-4.515, 3.638, 5.751], [-4.515, 0.044, 5.751], [-10.836, 0.044, 5.751], [-17.158, 0.044, 5.751], [-10.836, 3.638, 5.751], [-11.81, -1.721, 6.36], [-5.489, 5.466, 6.36], [-5.489, 1.873, 6.36], [-11.81, 1.873, 6.36], [-11.81, -5.314, 6.36], [-5.489, -1.721, 6.36], [-8.568, -3.668, 6.455], [-14.889, -3.668, 6.455], [-2.247, -0.074, 6.455], [-8.568, -0.074, 6.455], [-14.889, -0.074, 6.455], [-8.568, 3.52, 6.455], [-9.403, -1.803, 7.049], [-15.724, -1.803, 7.049], [-3.082, 1.79, 7.049], [-9.403, 1.79, 7.049], [-15.724, 1.79, 7.049], [-9.403, 5.384, 7.049], [-6.687, -3.484, 7.276], [-13.008, -3.484, 7.276], [-0.366, 0.109, 7.276], [-6.687, 0.109, 7.276], [-13.008, 0.109, 7.276], [-6.687, 3.703, 7.276], [-11.578, -1.7, 8.438], [-5.256, 5.488, 8.438], [-5.256, 1.894, 8.438], [-11.578, 1.894, 8.438], [-11.578, -5.293, 8.438], [-5.256, -1.7, 8.438], [-8.82, -3.594, 8.737], [-15.141, -3.594, 8.737], [-2.499, 0.0, 8.737], [-8.82, 0.0, 8.737], [-15.141, 0.0, 8.737], [-8.82, 3.594, 8.737], [-9.674, -1.797, 9.327], [-15.995, -1.797, 9.327], [-3.353, 1.797, 9.327], [-9.674, 1.797, 9.327], [-9.674, -5.39, 9.327], [-3.353, -1.797, 9.327], [-6.514, -3.594, 9.327], [-12.835, -3.594, 9.327], [-0.192, 0.0, 9.327], [-6.514, 0.0, 9.327], [-12.835, 0.0, 9.327], [-6.514, 3.594, 9.327], [-7.356, -1.787, 9.977], [-13.68, -1.774, 10.011], [-13.725, -5.373, 9.748], [-7.382, 1.805, 9.91], [-13.713, 1.821, 9.751], [-7.385, 5.4, 9.96], [-10.935, -3.555, 10.196], [-4.604, 3.634, 10.226], [-4.613, 0.112, 10.197], [-10.927, 0.023, 10.212], [-17.314, 0.06, 10.227], [-10.985, 3.641, 10.25], [-9.467, -1.806, 11.464], [-15.839, -1.697, 11.362], [-3.083, 1.842, 11.495], [-9.498, 1.857, 11.386], [-9.42, -5.519, 11.397], [-3.204, -1.746, 11.356], [-6.86, -3.671, 11.867], [-13.168, -3.641, 11.687], [-0.61, 0.06, 11.704], [-6.766, 0.058, 11.713], [-13.141, 0.158, 11.686], [-6.796, 3.613, 11.627], [-7.559, -1.718, 12.418], [-13.929, -1.729, 12.188], [-13.926, -5.402, 12.598], [-7.627, 1.847, 12.336], [-14.033, 1.804, 12.602], [-7.665, 5.385, 12.194], [-10.93, -3.555, 12.216], [-4.433, 3.676, 12.265], [-4.439, 0.067, 12.235], [-10.733, -0.022, 12.23], [-17.072, 0.04, 12.273], [-10.842, 3.622, 12.295], [-11.773, -1.74, 12.699], [-5.379, 5.435, 12.806], [-5.318, 1.887, 12.825], [-11.495, 1.746, 13.058], [-11.713, -5.402, 12.8], [-5.374, -1.745, 12.714], [-9.228, -3.861, 13.268], [-15.183, -3.276, 13.235], [-2.692, -0.168, 13.29], [-8.838, 0.077, 13.149], [-15.222, -0.062, 13.297], [-8.917, 3.66, 13.12], [-22.38, -0.57, 15.318], [-23.724, 4.733, 15.597], [-31.164, -3.416, 15.649], [-26.243, -5.106, 15.568], [-27.571, 0.538, 15.263], [-23.952, -3.026, 15.558], [-25.425, 2.534, 14.959], [-20.202, 1.599, 15.396], [-34.153, -0.315, 15.439], [-29.104, -1.529, 15.804], [-27.595, 4.17, 15.118], [-22.855, 2.081, 15.744], [-17.588, 0.956, 15.696], [-31.534, -0.593, 15.668], [-26.493, -2.169, 15.253], [-24.923, -0.047, 15.605], [-19.549, -0.994, 15.501], [-21.114, 4.195, 15.349], [-28.596, -4.107, 15.329], [-29.986, 1.563, 15.328], [-24.536, 1.563, 17.938], [-19.266, 0.225, 17.959], [-33.161, -1.346, 17.831], [-28.009, -2.928, 17.901], [-22.918, -3.983, 18.008], [-26.329, -0.671, 17.948], [-21.125, -1.899, 17.582], [-22.481, 3.792, 17.94], [-30.045, -4.758, 17.963], [-31.283, 1.044, 17.934], [-23.673, -1.158, 17.788], [-25.054, 4.361, 17.992], [-19.972, 3.033, 17.93], [-27.619, -5.829, 17.882], [-28.68, 0.49, 17.79], [-26.866, 2.46, 17.16], [-21.84, 0.886, 17.896], [-16.782, -0.678, 17.764], [-30.582, -1.931, 17.979], [-25.495, -3.423, 17.782], [-25.238, -1.809, 20.226], [-26.502, 3.941, 20.226], [-21.445, 2.504, 20.226], [-29.031, -6.121, 20.226], [-30.295, -0.371, 20.226], [-23.342, 0.348, 20.227], [-18.285, -1.09, 20.227], [-32.191, -2.527, 20.227], [-27.134, -3.965, 20.227], [-28.398, 1.785, 20.227], [-25.87, 1.066, 20.227], [-20.813, -0.371, 20.227], [-22.077, 5.378, 20.227], [-29.663, -3.246, 20.227], [-24.606, -4.683, 20.227], [-22.709, -2.527, 20.227], [-23.974, 3.222, 20.227], [-18.917, 1.785, 20.227], [-32.823, 0.348, 20.227], [-27.766, -1.09, 20.227], [-22.288, -0.85, 22.541], [-23.552, 4.899, 22.541], [-31.138, -3.725, 22.541], [-26.081, -5.162, 22.541], [-27.345, 0.587, 22.541], [-24.184, -3.006, 22.542], [-25.449, 2.743, 22.542], [-20.392, 1.306, 22.542], [-34.298, -0.132, 22.542], [-29.241, -1.569, 22.542], [-27.977, 3.462, 22.542], [-22.92, 2.024, 22.542], [-17.863, 0.587, 22.542], [-31.77, -0.85, 22.542], [-26.713, -2.288, 22.542], [-24.816, -0.132, 22.542], [-19.76, -1.569, 22.542], [-21.024, 4.181, 22.542], [-28.609, -4.444, 22.542], [-29.873, 1.306, 22.542]]}, "run_times": ["search of a film's placings with PET-MAD (188 atoms): 312 s on 16 vCPUs (AMD EPYC).", "r²SCAN+rVV10 relaxation of a slab, 5 runs (80 to 188 atoms): 82 to 2,004 s each on 16 vCPUs (AMD EPYC, Intel Xeon).", "r²SCAN+rVV10 levels of a slab (188 atoms): 233 s on 16 vCPUs (Intel Xeon)."]}